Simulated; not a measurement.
{"material": "Cu(001) on B-ended NbB₂(0001) (aluminium diboride structure)", "family": "metal films on borides", "design": {"metal": "Cu(001)", "substrate": "NbB2(0001):B"}, "interface": "Cu(001) on B-ended NbB₂(0001) (aluminium diboride structure)", "metal_structure": "fcc", "model": "A clean film on a clean face, at 0 K. It is strained to a common cell with at least six of its atoms to a layer, and never to a smaller one or a multiple of that, even where the two lattices match, so it usually meets the face at many different sites. The work of adhesion is the work to part them, or twice the metal's surface energy if that is less. The contact angle follows from it by the Young–Dupré equation.", "method": "r²SCAN+rVV10 with PAW at 450 eV, in the DFT code. The learned potential PET-MAD searched for the face's reconstruction and the film's placing, and DFT relaxed the lowest that it found, with the ceramic's lower half held and the film's outer layers rigid. There is no dipole correction. Each material's crystal and surface energy, and an insulator's band edges, were calculated once beforehand, and aren't among this design's timed runs.", "check_against_measurements": {"summary": "The work of adhesion was compared with published wetting, mostly read at second hand (Samsonov 1973, Passerone 2006 and 2007, and others). Nearly all is of liquid drops, whose works were divided by 0.78, the median ratio of the liquids' measured tensions to the calculated surface energies. On 18 pairs, changes were 1.21 J/m² off, against 1.36 for predicting none. All 18 were calculated to wet fully, though 13 were measured at over 90°, perhaps on oxidised faces. Each value is then twice the metal's surface energy, whatever the substrate. With one disputed pair, Cu on TiB₂, the method is no better than predicting no change. The height is unchecked. Those pairs are all on TiB₂, ZrB₂ and HfB₂, so the other borides are unchecked, as are films of Sb, Bi and compounds.", "properties": {"work of adhesion": {"bar": "missed, with an error in a change of 1.21 J/m² where at most 0.45 was allowed, and 55% of signs right where 80% were needed", "least_change_taken_as_resolved": "1.3 J/m²"}}}, "known_limit": "The work to part is the strained film's, while the metal's surface energy is the unstrained one. The contact angle, the cap on the work of adhesion and any interface energy therefore mix the two, and may be biased where the strain changes the film's area by over 5%, as it does in this cell. The size of that bias wasn't calculated.", "work_of_adhesion_J_per_m2": 3.4, "work_to_part_J_per_m2": 3.4, "work_to_part_before_sides_relax_J_per_m2": 3.57, "work_to_part_by_PET_MAD_J_per_m2": 2.82, "given_back_as_sides_relax_J_per_m2": {"film": 0.15, "ceramic": 0.02}, "contact_angle_degrees": 47, "metal_surface_energy_J_per_m2": 2.02, "ceramic_surface_energy_mean_of_both_faces_J_per_m2": 3.32, "first_layer_above_highest_ceramic_atom_angstrom": 1.76, "first_layer_to_nearest_ceramic_atom": {"Cu–B": {"least_angstrom": 2.13, "mean_angstrom": 2.18, "film_atoms": 10, "film_atoms_near_the_least": 10, "near_means_within_angstrom": 0.35}, "Cu–Nb": {"least_angstrom": 3.2, "mean_angstrom": 3.56, "film_atoms": 10, "film_atoms_near_the_least": 4, "near_means_within_angstrom": 0.35}}, "in_the_top_angstrom_of_a_cell_of_the_bare_face": "2 B", "area_angstrom2": 66.6, "film_principal_strains": [0.0661, -0.0151], "angle_as_laid_between_film_shortest_in_plane_bond_and_face_shortest_repeat_degrees": 0.0, "k_mesh": [5, 2, 1], "structure_relaxed_by_PET_MAD": {"cell_angstrom": [[4.65, 2.684, 0.0], [-6.199, 10.738, 0.0], [0.0, 0.0, 26.265]], "elements": ["B", "B", "B", "B", "B", "B", "B", "B", "B", "B", "B", "B", "B", "B", "B", "B", "Nb", "Nb", "Nb", "Nb", "Nb", "Nb", "Nb", "Nb", "B", "B", "B", "B", "B", "B", "B", "B", "B", "B", "B", "B", "B", "B", "B", "B", "Nb", "Nb", "Nb", "Nb", "Nb", "Nb", "Nb", "Nb", "B", "B", "B", "B", "B", "B", "B", "B", "B", "B", "B", "B", "B", "B", "B", "B", "Nb", "Nb", "Nb", "Nb", "Nb", "Nb", "Nb", "Nb", "Cu", "Cu", "Cu", "Cu", "Cu", "Cu", "Cu", "Cu", "Cu", "Cu", "Cu", "Cu", "Cu", "Cu", "Cu", "Cu", "Cu", "Cu", "Cu", "Cu", "Cu", "Cu", "Cu", "Cu", "Cu", "Cu", "Cu", "Cu", "Cu", "Cu", "Cu", "Cu", "Cu", "Cu", "Cu", "Cu", "Cu", "Cu", "Cu", "Cu"], "positions_angstrom": [[0.008, 8.952, 13.667], [-3.108, 8.944, 13.697], [1.549, 6.267, 13.689], [-1.563, 6.258, 13.684], [3.088, 3.571, 13.685], [0.002, 3.577, 13.688], [-1.557, 11.628, 13.696], [1.557, 0.9, 13.667], [-3.106, 7.154, 13.667], [-1.542, 9.848, 13.696], [-1.552, 4.476, 13.688], [0.012, 7.168, 13.68], [0.014, 1.796, 13.682], [1.551, 4.472, 13.686], [-4.641, 9.847, 13.694], [3.093, 1.788, 13.668], [-4.65, 8.057, 12.013], [-3.098, 10.738, 12.013], [-3.099, 5.37, 12.005], [-1.55, 8.057, 12.018], [-1.549, 2.686, 12.022], [0.001, 5.37, 12.022], [0.002, 0.0, 12.018], [1.55, 2.687, 12.005], [-0.001, 8.949, 10.339], [-3.1, 8.948, 10.339], [1.55, 6.263, 10.34], [-1.55, 6.265, 10.339], [3.1, 3.58, 10.339], [-0.002, 3.581, 10.339], [-1.551, 11.634, 10.339], [1.55, 0.895, 10.339], [-3.1, 7.16, 10.339], [-1.55, 9.842, 10.339], [-1.549, 4.473, 10.34], [-0.001, 7.158, 10.339], [-0.001, 1.789, 10.339], [1.549, 4.476, 10.34], [-4.65, 9.844, 10.339], [3.1, 1.789, 10.339], [-4.65, 8.053, 8.665], [-3.1, 10.738, 8.665], [-3.1, 5.369, 8.665], [-1.55, 8.053, 8.665], [-1.55, 2.684, 8.665], [0.0, 5.369, 8.665], [0.0, 0.0, 8.665], [1.55, 2.684, 8.665], [-0.0, 8.948, 6.991], [-3.1, 8.948, 6.991], [1.549, 6.264, 6.991], [-1.55, 6.264, 6.991], [3.099, 3.579, 6.991], [-0.0, 3.579, 6.991], [-1.55, 11.632, 6.991], [1.549, 0.895, 6.991], [-3.099, 7.159, 6.991], [-1.549, 9.843, 6.991], [-1.549, 4.474, 6.991], [0.001, 7.159, 6.991], [0.001, 1.79, 6.991], [1.55, 4.474, 6.991], [-4.649, 9.843, 6.991], [3.1, 1.79, 6.991], [-4.649, 8.054, 5.5], [-3.1, 10.738, 5.5], [-3.1, 5.369, 5.5], [-1.55, 8.054, 5.5], [-1.55, 2.685, 5.5], [0.0, 5.369, 5.5], [0.0, 0.0, 5.5], [1.55, 2.685, 5.5], [-5.348, 20.003, 15.585], [-4.104, 17.853, 15.564], [-2.869, 15.727, 15.338], [-1.615, 13.54, 15.209], [-6.583, 22.148, 15.492], [-3.034, 21.366, 15.208], [-1.766, 19.185, 15.337], [-0.542, 17.054, 15.565], [0.697, 14.903, 15.585], [-4.263, 23.497, 15.49], [-4.782, 21.758, 17.239], [-3.524, 19.625, 17.226], [-2.324, 17.453, 17.244], [-1.126, 15.28, 17.226], [0.13, 13.149, 17.238], [-7.15, 20.389, 17.238], [-5.932, 18.235, 17.226], [-4.65, 16.112, 17.244], [-3.368, 13.987, 17.227], [-2.151, 11.831, 17.239], [-5.347, 20.004, 18.985], [-4.107, 17.857, 18.985], [-2.867, 15.709, 18.985], [-1.628, 13.562, 18.985], [-6.587, 22.152, 18.985], [-3.022, 21.347, 18.985], [-1.782, 19.199, 18.985], [-0.543, 17.052, 18.985], [0.697, 14.904, 18.985], [-4.262, 23.494, 18.985], [-4.805, 21.749, 20.765], [-3.565, 19.602, 20.765], [-2.325, 17.454, 20.765], [-1.085, 15.307, 20.765], [0.155, 13.159, 20.765], [-7.129, 20.407, 20.765], [-5.89, 18.26, 20.765], [-4.65, 16.112, 20.765], [-3.41, 13.964, 20.765], [-2.17, 11.817, 20.765]]}, "structure_relaxed_by_DFT": {"cell_angstrom": [[4.65, 2.684, 0.0], [-6.199, 10.738, 0.0], [0.0, 0.0, 26.265]], "elements": ["B", "B", "B", "B", "B", "B", "B", "B", "B", "B", "B", "B", "B", "B", "B", "B", "Nb", "Nb", "Nb", "Nb", "Nb", "Nb", "Nb", "Nb", "B", "B", "B", "B", "B", "B", "B", "B", "B", "B", "B", "B", "B", "B", "B", "B", "Nb", "Nb", "Nb", "Nb", "Nb", "Nb", "Nb", "Nb", "B", "B", "B", "B", "B", "B", "B", "B", "B", "B", "B", "B", "B", "B", "B", "B", "Nb", "Nb", "Nb", "Nb", "Nb", "Nb", "Nb", "Nb", "Cu", "Cu", "Cu", "Cu", "Cu", "Cu", "Cu", "Cu", "Cu", "Cu", "Cu", "Cu", "Cu", "Cu", "Cu", "Cu", "Cu", "Cu", "Cu", "Cu", "Cu", "Cu", "Cu", "Cu", "Cu", "Cu", "Cu", "Cu", "Cu", "Cu", "Cu", "Cu", "Cu", "Cu", "Cu", "Cu", "Cu", "Cu", "Cu", "Cu"], "positions_angstrom": [[0.009, 8.947, 13.654], [-3.108, 8.949, 13.674], [1.546, 6.271, 13.665], [-1.558, 6.255, 13.662], [3.088, 3.577, 13.661], [0.004, 3.572, 13.664], [-1.553, 11.625, 13.674], [1.554, 0.903, 13.654], [-3.103, 7.15, 13.654], [-1.546, 9.851, 13.673], [-1.554, 4.481, 13.664], [0.012, 7.161, 13.661], [0.008, 1.798, 13.661], [1.554, 4.467, 13.664], [-4.641, 9.842, 13.673], [3.091, 1.791, 13.654], [-4.647, 8.05, 11.988], [-3.102, 10.742, 11.988], [-3.101, 5.371, 11.978], [-1.551, 8.055, 11.988], [-1.553, 2.689, 11.989], [0.003, 5.364, 11.989], [0.001, -0.002, 11.988], [1.551, 2.683, 11.978], [0.0, 8.949, 10.331], [-3.099, 8.949, 10.335], [1.55, 6.264, 10.332], [-1.548, 6.265, 10.336], [3.102, 3.58, 10.336], [0.0, 3.58, 10.332], [-1.549, 11.633, 10.335], [1.551, 0.894, 10.331], [-3.1, 7.159, 10.331], [-1.551, 9.842, 10.335], [-1.55, 4.474, 10.332], [-0.002, 7.158, 10.336], [-0.002, 1.788, 10.336], [1.549, 4.474, 10.332], [-4.65, 9.842, 10.335], [3.1, 1.789, 10.331], [-4.65, 8.053, 8.665], [-3.1, 10.738, 8.665], [-3.1, 5.369, 8.665], [-1.55, 8.053, 8.665], [-1.55, 2.684, 8.665], [0.0, 5.369, 8.665], [0.0, 0.0, 8.665], [1.55, 2.684, 8.665], [-0.0, 8.948, 6.991], [-3.1, 8.948, 6.991], [1.549, 6.264, 6.991], [-1.55, 6.264, 6.991], [3.099, 3.579, 6.991], [-0.0, 3.579, 6.991], [-1.55, 11.632, 6.991], [1.549, 0.895, 6.991], [-3.099, 7.159, 6.991], [-1.549, 9.843, 6.991], [-1.549, 4.474, 6.991], [0.001, 7.159, 6.991], [0.001, 1.79, 6.991], [1.55, 4.474, 6.991], [-4.649, 9.843, 6.991], [3.1, 1.79, 6.991], [-4.649, 8.054, 5.5], [-3.1, 10.738, 5.5], [-3.1, 5.369, 5.5], [-1.55, 8.054, 5.5], [-1.55, 2.685, 5.5], [0.0, 5.369, 5.5], [0.0, 0.0, 5.5], [1.55, 2.685, 5.5], [-5.35, 20.008, 15.585], [-4.097, 17.838, 15.554], [-2.864, 15.704, 15.354], [-1.616, 13.538, 15.189], [-6.592, 22.16, 15.49], [-3.035, 21.366, 15.187], [-1.784, 19.203, 15.358], [-0.552, 17.068, 15.555], [0.7, 14.897, 15.585], [-4.256, 23.483, 15.488], [-4.777, 21.757, 17.21], [-3.522, 19.629, 17.194], [-2.325, 17.453, 17.217], [-1.128, 15.276, 17.194], [0.128, 13.148, 17.211], [-7.152, 20.386, 17.211], [-5.936, 18.235, 17.194], [-4.649, 16.111, 17.217], [-3.363, 13.986, 17.193], [-2.148, 11.834, 17.211], [-5.347, 20.003, 18.922], [-4.107, 17.855, 18.922], [-2.868, 15.708, 18.922], [-1.628, 13.56, 18.922], [-6.587, 22.15, 18.922], [-3.022, 21.345, 18.922], [-1.783, 19.198, 18.922], [-0.543, 17.05, 18.922], [0.697, 14.902, 18.922], [-4.262, 23.493, 18.922], [-4.805, 21.748, 20.703], [-3.565, 19.6, 20.703], [-2.325, 17.453, 20.703], [-1.085, 15.305, 20.703], [0.155, 13.158, 20.703], [-7.13, 20.406, 20.703], [-5.89, 18.258, 20.703], [-4.65, 16.11, 20.703], [-3.41, 13.963, 20.703], [-2.17, 11.815, 20.703]]}, "run_times": ["search of a film's placings with PET-MAD (112 atoms): 52 s on 16 vCPUs (AMD EPYC).", "r²SCAN+rVV10 relaxation of a slab, 5 runs (40 to 112 atoms): 58 to 256 s each on 16 vCPUs (AMD EPYC, Intel Xeon)."]}